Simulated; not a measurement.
{"material": "P4₂/mnm IrO₂(110) on Pnma NiSi(111)", "family": "joints between two conductors", "design": {"substrate": "NiSi", "film": "IrO2", "fit": 1}, "method": "One abrupt interface between two stoichiometric slabs in vacuum, at 0 K, with the film strained to the substrate. Indices are on the axes of each space group's standard setting. Each crystal was relaxed beforehand in r²SCAN+rVV10 in VASP. The learned potential PET-MAD ranked its faces and endings, and with D3 chose the arrangement, and but for magnetic metals and some other magnets set the film's thinning and inner displacements and each slab's far face, which DFT holds as they are. r²SCAN+rVV10 in our DFT code (PAW, 480 eV, dipole correction) relaxed up to 6 Å on each side of the interface, and the same atoms of each slab alone, for up to three pairs of endings. The values are those of the pair with the highest work of separation less the cost of its two cuts, which is the potential's less what the bare slabs gain in DFT.", "check_against_measurements": {"summary": "The works were compared with published values for 30 pairs. The 6 pairs of solid elements, whose values rest on estimated surface energies, were 0.27 J/m² off (root mean square), but the 24 of a metal on a carbide, nitride or boride, mostly measured as liquid drops and then raised by 28% (the median by which the solid metals' calculated surface energies exceed their liquids' measured surface tensions), were 1.3 J/m² too high on average, and their differences hardly beat predicting none (1.15 against 1.26 J/m²). The work functions of 41 faces, nearly all of elements, were 0.31 eV off, and 0.11 eV too low on average. Works between other compounds, and the distance, are unchecked. About a fifth of the library was added after this comparison: most of its magnets, ordered alloys and semimetals, every crystal of over 24 atoms, and those with Pr, Nd or a noble gas.", "properties": {"work of separation": {"bar": "missed, with an error in a change of 1.18 J/m², against a bar of 0.45 and 1.44 for predicting no change", "least_change_taken_as_resolved": "1.45 J/m²"}, "contact potential": {"bar": "missed, with an error in a change of 0.41 eV, against a bar of 0.30 and 0.82 for predicting no change", "least_change_taken_as_resolved": "0.45 eV"}}}, "warnings": ["Nothing tests how far the two crystals would react in time, or whether this interface could be grown. Other faces, endings or oxygen contents can give very different values."], "caution": "Some of these results are doubtful; see the notes after them.", "substrate": {"formula": "NiSi", "space_group": "Pnma", "lattice_lengths_A": [5.109, 3.329, 5.567], "face": "(111)", "cells_in_the_ending": 1, "outer_planes_before_relaxing": "NiSi, NiSi₂ at 0.4 Å, Si at 0.8 Å, Ni₂ at 1.6 Å", "on_the_relaxed_bare_face": "each element's outermost atom lies at a depth of 0.0 Å for Si and 0.2 Å for Ni", "bare_work_function_eV": 4.83}, "film": {"formula": "IrO2", "space_group": "P4_2/mnm", "lattice_lengths_A": [4.47, 4.47, 3.159], "face": "(110)", "cells_in_the_ending": 1, "outer_planes_before_relaxing": "O, Ir₂O₂ at 1.2 Å, O at 2.4 Å", "on_the_relaxed_bare_face": "each element's outermost atom lies at a depth of 0.0 Å for O and 1.2 Å for Ir", "note": "The lattice lengths are the unstrained crystal's, and the bare levels the strained film's.", "bare_work_function_eV": 6.01}, "fit": "4 cells of IrO₂(110) on 2 of NiSi(111), with [001] along [1-10], in 75.9 Å² and 176 atoms; the film is strained by +0.1% and −5.0% in the plane and +1.5% along its normal", "values": {"work_of_separation_J_per_m2": 3.05, "shortest_distance_across_A": 1.64, "contact_potential_eV": 1.18}, "standard_errors": {}, "definitions": {"work_of_separation_J_per_m2": "The energy to part the interface into two relaxed slabs, with the film still strained.", "shortest_distance_across_A": "The shortest distance between an atom of the substrate and one of the film.", "contact_potential_eV": "The film's work function less the substrate's, on the bare faces that join."}, "search": ["the learned potential PET-MAD, with D3's dispersion, relaxed 30 placings of 3 pairs of endings, and has a work of separation of 3.18 J/m² for this one", "NiSi ends, before relaxing and in one cell of its face, in NiSi, NiSi₂ at 0.4 Å, Si at 0.8 Å, Ni₂ at 1.6 Å", "IrO₂ ends, before relaxing and in one cell of its face, in O, Ir₂O₂ at 1.2 Å, O at 2.4 Å"], "other_endings": ["in the same DFT with NiSi ending in Ni, NiSi at 0.8 Å, NiSi₂ at 1.2 Å, Si at 1.5 Å (the cut goes through a plane of Ni₂, and leaves it partly filled, with Ni), which ranks 0.15 J/m² behind: contact potential +1.24 eV and work of separation 2.79 J/m², with a bare work function of 4.78 eV for NiSi and O–Si nearest across (its joined cell's furthest atom, of Ni, moved 0.58 Å)", "in the same DFT with NiSi ending in Ni₂, NiSi at 1.1 Å, NiSi₂ at 1.4 Å, Si at 1.8 Å, which ranks 0.45 J/m² behind: contact potential +1.49 eV and work of separation 2.60 J/m², with a bare work function of 4.52 eV for NiSi and O–Si nearest across (its joined cell's furthest atom, of Ni, moved 0.41 Å)"], "bonding": "shortest distance across 1.64 Å (O–Si, the film's atom first); contacts within 1.17 times their covalent radii and 0.7 Å of both atoms' shortest: O–Si 6.6 per nm² at 1.64–1.80 Å, Ir–Si 4.0 per nm² at 2.38–2.46 Å, Ir–Ni 1.3 per nm² at 2.81 Å", "structure": {"cell_A": [[6.098, 0.0, 0.0], [2.464, 12.453, 0.0], [0.0, 0.0, 38.4]], "symbols": "Ni Ni Si Ni Si Si Ni Si Ni Ni Si Ni Si Si Ni Si Ni Ni Si Ni Si Si Ni Si Ni Ni Si Ni Si Si Ni Si Ni Ni Si Ni Si Si Ni Si Ni Ni Si Ni Si Si Ni Si Ni Ni Si Ni Si Si Ni Si Ni Ni Si Ni Si Si Ni Si Ni Ni Si Ni Si Si Ni Si Ni Ni Si Ni Si Si Ni Si O Ir Ir O O O O Ir Ir O O O O Ir Ir O O O O Ir Ir O O O O Ir Ir O O O O Ir Ir O O O O Ir Ir O O O O Ir Ir O O O O Ir Ir O O O O Ir Ir O O O O Ir Ir O O O O Ir Ir O O O O Ir Ir O O O O Ir Ir O O O O Ir Ir O O O O Ir Ir O O O", "substrate_atoms": 80, "positions_from_the_learned_potential_A": [[1.6, 3.51, 6.8], [2.67, 1.09, 7.2], [4.82, 1.47, 7.56], [2.89, 12.34, 7.93], [3.24, 4.41, 7.91], [6.86, 5.25, 7.86], [5.4, 3.6, 8.21], [1.03, 2.07, 8.35], [3.31, 2.45, 9.15], [6.67, 12.41, 9.28], [0.34, 0.28, 10.12], [6.36, 5.0, 10.26], [4.96, 3.25, 10.45], [2.5, 4.22, 10.44], [1.09, 2.46, 10.62], [2.81, 0.92, 10.81], [5.03, 1.25, 11.57], [4.19, 4.99, 11.84], [6.43, 5.29, 12.54], [2.04, 3.76, 12.76], [0.64, 2.0, 12.9], [4.29, 3.0, 12.96], [2.88, 1.24, 13.1], [2.76, 5.92, 13.31], [0.73, 0.01, 14.03], [6.0, 3.74, 14.33], [2.11, 4.09, 15.08], [3.82, 2.56, 15.23], [2.38, 0.84, 15.42], [5.99, 1.7, 15.4], [2.83, 6.24, 15.55], [4.55, 4.75, 15.7], [6.86, 5.07, 16.83], [1.49, 2.55, 16.71], [2.63, 3.93, 17.93], [5.68, 1.15, 17.68], [2.26, 6.38, 18.31], [1.8, 0.68, 18.07], [4.39, 5.32, 17.79], [5.56, 3.36, 17.82], [5.88, 9.73, 6.8], [6.95, 7.32, 7.2], [3.01, 7.7, 7.56], [4.7, 6.11, 7.93], [7.52, 10.64, 7.91], [5.04, 11.48, 7.86], [3.58, 9.82, 8.21], [5.31, 8.29, 8.35], [7.59, 8.67, 9.15], [2.39, 6.18, 9.28], [4.62, 6.51, 10.12], [4.54, 11.23, 10.26], [3.14, 9.47, 10.45], [6.78, 10.45, 10.44], [5.38, 8.69, 10.62], [7.09, 7.14, 10.81], [3.21, 7.47, 11.57], [2.37, 11.21, 11.84], [4.62, 11.51, 12.54], [6.32, 9.99, 12.76], [4.92, 8.22, 12.9], [2.48, 9.23, 12.96], [7.16, 7.46, 13.1], [7.04, 12.15, 13.3], [5.03, 6.22, 13.99], [4.15, 10.03, 14.31], [6.43, 10.31, 15.05], [2.07, 8.78, 15.28], [6.74, 6.94, 15.39], [4.31, 7.98, 15.26], [4.6, 0.01, 15.55], [2.75, 11.0, 15.83], [5.09, 11.36, 16.65], [6.04, 8.73, 16.66], [1.97, 8.93, 17.75], [3.78, 7.69, 17.36], [6.59, 12.12, 18.29], [5.91, 6.94, 18.16], [2.78, 11.31, 18.01], [4.51, 9.69, 17.92], [5.56, 0.31, 31.6], [2.08, 9.64, 30.31], [4.04, 0.3, 30.41], [6.63, 10.84, 30.46], [6.66, 8.43, 30.41], [5.56, 0.29, 29.11], [2.08, 9.63, 28.38], [5.56, 0.29, 27.16], [6.65, 9.63, 27.15], [6.78, 7.73, 27.16], [6.52, 11.53, 27.15], [2.08, 9.63, 25.89], [5.56, 0.3, 25.19], [2.06, 9.64, 23.94], [4.04, 0.29, 23.89], [6.62, 10.85, 23.95], [6.65, 8.43, 23.92], [5.54, 0.26, 22.61], [2.05, 9.74, 21.98], [5.55, 0.38, 20.37], [6.64, 9.67, 20.7], [6.83, 7.75, 20.81], [6.48, 11.56, 20.01], [2.02, 9.58, 19.33], [2.51, 0.31, 31.6], [5.12, 9.64, 30.31], [0.99, 0.3, 30.41], [3.58, 10.84, 30.46], [3.61, 8.43, 30.41], [2.51, 0.29, 29.11], [5.12, 9.63, 28.38], [2.52, 0.29, 27.16], [3.6, 9.63, 27.15], [3.73, 7.73, 27.16], [3.47, 11.53, 27.15], [5.12, 9.63, 25.89], [2.51, 0.3, 25.19], [5.12, 9.65, 23.93], [0.99, 0.29, 23.88], [3.57, 10.85, 23.94], [3.61, 8.43, 23.91], [2.52, 0.26, 22.61], [5.11, 9.76, 21.98], [2.48, 0.4, 20.37], [3.57, 9.66, 20.76], [3.77, 7.76, 20.69], [3.44, 11.58, 20.38], [5.07, 9.6, 19.46], [5.27, 6.54, 31.6], [5.42, 3.41, 30.31], [3.74, 6.53, 30.41], [3.88, 4.61, 30.46], [3.91, 2.21, 30.41], [5.27, 6.51, 29.11], [5.42, 3.41, 28.38], [5.27, 6.52, 27.16], [3.89, 3.41, 27.15], [4.02, 1.5, 27.16], [3.76, 5.31, 27.15], [5.42, 3.4, 25.89], [5.27, 6.53, 25.19], [5.43, 3.41, 23.96], [3.75, 6.53, 23.94], [3.89, 4.62, 23.98], [3.92, 2.19, 23.92], [5.27, 6.49, 22.69], [5.45, 3.44, 22.02], [5.33, 6.58, 20.49], [3.93, 3.45, 20.8], [4.01, 1.56, 20.62], [3.82, 5.36, 20.62], [5.47, 3.47, 19.49], [2.22, 6.54, 31.6], [2.37, 3.41, 30.31], [6.79, 6.53, 30.41], [6.93, 4.61, 30.46], [0.86, 2.21, 30.41], [2.22, 6.51, 29.11], [2.37, 3.41, 28.38], [2.22, 6.52, 27.16], [0.84, 3.41, 27.15], [0.97, 1.5, 27.16], [6.81, 5.31, 27.15], [2.37, 3.4, 25.89], [2.22, 6.53, 25.19], [2.38, 3.41, 23.96], [6.79, 6.53, 23.94], [6.93, 4.62, 23.97], [0.87, 2.19, 23.91], [2.23, 6.52, 22.72], [2.4, 3.45, 22.02], [2.27, 6.55, 20.66], [0.87, 3.46, 20.8], [0.96, 1.54, 20.76], [6.85, 5.36, 20.64], [2.41, 3.45, 19.5]], "relaxed_positions_A": [[1.6, 3.51, 6.8], [2.67, 1.09, 7.2], [4.82, 1.47, 7.56], [2.89, 12.34, 7.93], [3.24, 4.41, 7.91], [6.86, 5.25, 7.86], [5.4, 3.6, 8.21], [1.03, 2.07, 8.35], [3.31, 2.45, 9.15], [6.67, 12.41, 9.28], [0.34, 0.28, 10.12], [6.36, 5.0, 10.26], [4.96, 3.25, 10.45], [2.5, 4.22, 10.44], [1.09, 2.46, 10.62], [2.81, 0.92, 10.81], [5.03, 1.25, 11.57], [4.19, 4.99, 11.84], [6.43, 5.29, 12.54], [2.04, 3.76, 12.76], [0.64, 2.0, 12.9], [4.29, 3.0, 12.96], [2.88, 1.24, 13.1], [2.76, 5.92, 13.33], [0.73, 0.01, 14.03], [6.01, 3.75, 14.32], [2.11, 4.1, 15.13], [3.83, 2.56, 15.18], [2.39, 0.84, 15.44], [6.0, 1.73, 15.45], [2.86, 6.26, 15.57], [4.58, 4.74, 15.71], [6.84, 5.07, 16.87], [1.53, 2.54, 16.75], [2.61, 3.91, 18.02], [5.73, 1.14, 17.73], [2.28, 6.38, 18.31], [1.93, 0.71, 18.13], [4.36, 5.28, 17.79], [5.56, 3.35, 17.94], [5.88, 9.73, 6.8], [6.95, 7.32, 7.2], [3.01, 7.7, 7.56], [4.7, 6.11, 7.93], [7.52, 10.64, 7.91], [5.04, 11.48, 7.86], [3.58, 9.82, 8.21], [5.31, 8.29, 8.35], [7.59, 8.67, 9.15], [2.39, 6.18, 9.28], [4.62, 6.51, 10.12], [4.54, 11.23, 10.26], [3.14, 9.47, 10.45], [6.78, 10.45, 10.44], [5.38, 8.69, 10.62], [7.09, 7.14, 10.81], [3.21, 7.47, 11.57], [2.37, 11.21, 11.84], [4.62, 11.51, 12.54], [6.32, 9.99, 12.76], [4.92, 8.22, 12.9], [2.48, 9.23, 12.96], [7.16, 7.46, 13.1], [7.03, 12.15, 13.3], [5.04, 6.24, 14.01], [4.16, 10.02, 14.29], [6.42, 10.29, 15.08], [2.08, 8.77, 15.27], [6.75, 6.94, 15.42], [4.34, 8.01, 15.34], [4.62, 0.02, 15.53], [2.75, 10.98, 15.79], [5.16, 11.38, 16.69], [6.12, 8.7, 16.76], [2.06, 9.11, 17.83], [3.84, 7.68, 17.45], [6.8, 11.93, 18.22], [5.9, 6.89, 18.25], [2.91, 11.34, 17.91], [4.57, 9.7, 17.99], [5.58, 0.35, 31.68], [2.09, 9.67, 30.39], [4.05, 0.33, 30.48], [6.65, 10.87, 30.54], [6.68, 8.47, 30.49], [5.58, 0.32, 29.19], [2.09, 9.67, 28.46], [5.58, 0.32, 27.23], [6.67, 9.66, 27.23], [6.8, 7.76, 27.24], [6.54, 11.56, 27.23], [2.09, 9.66, 25.97], [5.58, 0.33, 25.27], [2.08, 9.68, 24.01], [4.05, 0.33, 23.96], [6.64, 10.89, 24.03], [6.67, 8.47, 24.0], [5.56, 0.29, 22.67], [2.06, 9.78, 22.06], [5.56, 0.42, 20.44], [6.64, 9.7, 20.79], [6.83, 7.8, 21.03], [6.5, 11.59, 19.96], [2.05, 9.49, 19.52], [2.53, 0.35, 31.68], [5.14, 9.67, 30.39], [1.01, 0.33, 30.48], [3.6, 10.87, 30.54], [3.63, 8.47, 30.49], [2.53, 0.32, 29.19], [5.14, 9.67, 28.46], [2.53, 0.32, 27.23], [3.62, 9.66, 27.23], [3.75, 7.76, 27.24], [3.49, 11.56, 27.23], [5.14, 9.66, 25.97], [2.53, 0.33, 25.27], [5.13, 9.69, 24.01], [1.01, 0.33, 23.95], [3.59, 10.89, 24.02], [3.62, 8.47, 23.98], [2.55, 0.29, 22.69], [5.13, 9.84, 22.06], [2.48, 0.42, 20.43], [3.58, 9.7, 20.85], [3.79, 7.8, 20.79], [3.44, 11.6, 20.53], [5.07, 9.62, 19.55], [5.28, 6.57, 31.68], [5.43, 3.44, 30.39], [3.76, 6.56, 30.48], [3.89, 4.65, 30.54], [3.92, 2.24, 30.49], [5.29, 6.54, 29.19], [5.43, 3.44, 28.46], [5.29, 6.55, 27.23], [3.91, 3.44, 27.23], [4.04, 1.54, 27.24], [3.78, 5.34, 27.23], [5.43, 3.44, 25.97], [5.29, 6.56, 25.27], [5.45, 3.44, 24.04], [3.77, 6.56, 24.01], [3.91, 4.65, 24.06], [3.93, 2.23, 24.01], [5.28, 6.52, 22.76], [5.45, 3.46, 22.11], [5.35, 6.6, 20.63], [3.94, 3.49, 20.88], [4.02, 1.6, 20.64], [3.83, 5.38, 20.72], [5.5, 3.53, 19.6], [2.24, 6.57, 31.68], [2.39, 3.44, 30.39], [6.81, 6.56, 30.48], [6.94, 4.65, 30.54], [0.88, 2.24, 30.49], [2.24, 6.54, 29.19], [2.39, 3.44, 28.46], [2.24, 6.55, 27.23], [0.86, 3.44, 27.23], [0.99, 1.54, 27.24], [6.83, 5.34, 27.23], [2.39, 3.44, 25.97], [2.24, 6.56, 25.27], [2.4, 3.44, 24.04], [6.81, 6.56, 24.01], [6.95, 4.66, 24.05], [0.89, 2.23, 24.0], [2.26, 6.56, 22.79], [2.42, 3.48, 22.11], [2.28, 6.58, 20.7], [0.89, 3.48, 20.91], [0.97, 1.57, 20.89], [6.87, 5.38, 20.79], [2.4, 3.48, 19.61]], "largest_force_eV_per_A": 0.079}, "notes_on_the_results": {"warnings": ["The joined cell has rearranged, moving an atom of Si in NiSi by 1.8 Å, and another search could end elsewhere."]}, "run_times": ["structure search with the learned potential PET-MAD and D3 (176 atoms): 469 s on 16 vCPUs (AMD EPYC).", "r²SCAN+rVV10 relaxation of a slab in our DFT code, 7 runs (80 to 176 atoms): 99 to 2,839 s each on 16 vCPUs (AMD EPYC, Intel Xeon).", "r²SCAN+rVV10 single point of a slab in our DFT code, 3 runs (176 atoms): 258 to 352 s each on 60 vCPUs (AMD EPYC).", "r²SCAN+rVV10 single point of a slab in our DFT code, 4 runs (80 to 96 atoms): 95 to 482 s each on 16 vCPUs (AMD EPYC, Intel Xeon)."]}